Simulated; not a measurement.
{"material": "amorphous Ga₀.₉Hf₀.₁O₁.₅₅ on 4H-SiC", "family": "amorphous insulators on GaN and silicon carbide", "design": {"channel": "4H-SiC", "host": "Ga", "guest": "Hf", "share": 0.1, "nitrogen": 0}, "what": "one cell of amorphous Ga₀.₉Hf₀.₁O₁.₅₅", "formula": "Ga42Hf5O73", "method": "Quenched from the melt with the learned potential PET-MAD, which also gave the vibrations, and relaxed with its cell in r²SCAN (our DFT code). The gap with vibrations is from one snapshot, so its difference from the gap at rest is noisy. A gap is at Γ. It passes over one filled level for every 20 anions, and up to as many empty ones that are spread over fewer than ten atoms. The optical permittivity is from r²SCAN in VASP.", "check_against_measurements": {"summary": "Barriers for holes were compared with 18 photoemission values from three groups, mostly of simple oxides on GaN. A change of insulator within one group's values was 0.63 eV off, against 1.03 eV for predicting no change, but among the metal oxides alone it was hardly better than predicting no change. Barriers for electrons failed the same check (1.6 eV off, no better than no change), and oxynitrides, the interface's own dipole and the other properties are unchecked.", "properties": {"barrier for holes": {"bar": "missed, with an error in a change of 0.63 eV, where 0.5 was allowed and predicting no change gives 1.03", "least_change_taken_as_resolved": "0.65 eV"}}, "failed": {"barrier for electrons": "an error in a change of 1.63 eV, against a bar of 0.50 and 1.60 for predicting no change"}}, "known_limit": "Against 12 measured cases on GaN and SiC, ten of this method's conduction edges were within about 0.8 eV, as often high as low. MgO's was about 3 eV too low, and that of an oxide of Al and Ti 1.5 eV too high. So a change in the barrier for electrons between insulators was no better than predicting none.", "caveats": ["By our own rule, a cell is partly crystallised if its cations' strongest Bragg peak is over half a perfect crystal's. Glassy ones have 0.15 to 0.4 of it, and some lie between.", "The hybrid's gaps of these glasses can miss those of real films by about 2 eV either way. Silica's is 9.9 eV against a measured 8.9 (Afanas'ev and Stesmans, 2000), and MgO's barriers on GaN are 2.3 eV for holes and 0.1 for electrons, against a measured 1.2 and 2.8 (Supardan and colleagues, 2019)."], "quench_ps": 15.0, "partly_crystallised": false, "density_g_cm3": 5.404, "optical_permittivity_zz": 3.383, "gap_ev": {"r2scan": 2.984, "hse06": 4.115, "dielectric_dependent_pbe0": 5.304, "dielectric_dependent_pbe0_with_vibrations": 5.041}, "cations": {"Ga": {"anions_around": 4.5, "median_bond_angstrom": 1.88}, "Hf": {"anions_around": 6.2, "median_bond_angstrom": 2.109}}, "largest_force_left_ev_angstrom": 0.03, "structure_from_learned_potential": {"lattice_angstrom": [[11.546, 0.0, 0.0], [0.0, 11.546, 0.0], [0.0, 0.0, 11.546]], "sites_fractional": [["Ga", 0.7819, 0.0758, 0.0187], ["O", 0.1712, 0.0778, 0.1382], ["Ga", 0.8272, 0.1759, 0.2914], ["O", 0.5368, 0.2016, 0.3446], ["O", 0.118, 0.1496, 0.4285], ["O", 0.9217, 0.0247, 0.0954], ["O", 0.0185, 0.6835, 0.001], ["Ga", 0.5519, 0.0732, 0.2537], ["O", 0.902, 0.9441, 0.3522], ["Ga", 0.0066, 0.023, 0.4475], ["O", 0.5685, 0.6499, 0.8364], ["Hf", 0.0358, 0.77, 0.6446], ["O", 0.6854, 0.65, 0.6459], ["O", 0.4393, 0.3055, 0.7416], ["Ga", 0.3239, 0.4136, 0.7444], ["O", 0.391, 0.9533, 0.9341], ["O", 0.8971, 0.6269, 0.3086], ["O", 0.3214, 0.8598, 0.1911], ["O", 0.7459, 0.8341, 0.748], ["O", 0.0433, 0.1512, 0.7156], ["O", 0.7179, 0.0626, 0.2685], ["O", 0.7523, 0.21, 0.0907], ["O", 0.6819, 0.4058, 0.6796], ["O", 0.1845, 0.9018, 0.787], ["O", 0.8482, 0.0721, 0.8649], ["Ga", 0.6021, 0.3473, 0.3046], ["Ga", 0.402, 0.6337, 0.4298], ["O", 0.0771, 0.8474, 0.1735], ["Ga", 0.2469, 0.8644, 0.4874], ["Ga", 0.1042, 0.7806, 0.8886], ["Ga", 0.8338, 0.9092, 0.8544], ["Hf", 0.8378, 0.46, 0.2526], ["Ga", 0.1988, 0.9521, 0.238], ["O", 0.1176, 0.6667, 0.7752], ["O", 0.3813, 0.7595, 0.7466], ["O", 0.2846, 0.528, 0.3908], ["Ga", 0.9257, 0.2095, 0.8346], ["Ga", 0.5554, 0.5528, 0.1831], ["O", 0.5656, 0.1486, 0.8843], ["O", 0.3679, 0.2084, 0.5371], ["O", 0.3171, 0.2002, 0.9927], ["Ga", 0.03, 0.1444, 0.1044], ["Ga", 0.5911, 0.9921, 0.6223], ["O", 0.5711, 0.3764, 0.4726], ["Ga", 0.5214, 0.7047, 0.6815], ["O", 0.4766, 0.6587, 0.2884], ["O", 0.9063, 0.1622, 0.4365], ["O", 0.8587, 0.4683, 0.0679], ["Ga", 0.1323, 0.7086, 0.1137], ["O", 0.8893, 0.7391, 0.557], ["Ga", 0.9217, 0.5985, 0.4666], ["O", 0.9753, 0.4219, 0.3483], ["O", 0.7803, 0.2956, 0.873], ["O", 0.3682, 0.792, 0.4195], ["Ga", 0.5235, 0.2321, 0.5007], ["Ga", 0.3458, 0.9133, 0.7832], ["Ga", 0.3723, 0.8365, 0.0406], ["Ga", 0.8359, 0.4491, 0.7104], ["Ga", 0.0199, 0.276, 0.3946], ["Ga", 0.9286, 0.9002, 0.1999], ["O", 0.3211, 0.0738, 0.3042], ["O", 0.0618, 0.6078, 0.5332], ["Ga", 0.751, 0.6961, 0.2927], ["Ga", 0.3948, 0.1549, 0.6901], ["Ga", 0.0835, 0.3, 0.6679], ["O", 0.7755, 0.7149, 0.9594], ["O", 0.5205, 0.813, 0.0997], ["O", 0.204, 0.7579, 0.5924], ["O", 0.8373, 0.4946, 0.5538], ["O", 0.1877, 0.5821, 0.1758], ["O", 0.2614, 0.0051, 0.5674], ["O", 0.0321, 0.9425, 0.5907], ["O", 0.2626, 0.1138, 0.773], ["O", 0.6613, 0.418, 0.1607], ["O", 0.3551, 0.5374, 0.8347], ["O", 0.0489, 0.2043, 0.9526], ["O", 0.2603, 0.3189, 0.2044], ["O", 0.1128, 0.3545, 0.5245], ["O", 0.4745, 0.438, 0.2724], ["Ga", 0.1743, 0.5022, 0.5042], ["O", 0.9487, 0.3439, 0.7393], ["Hf", 0.6156, 0.2871, 0.7967], ["Ga", 0.4565, 0.8184, 0.2743], ["Ga", 0.6824, 0.7951, 0.0689], ["O", 0.8463, 0.5659, 0.8177], ["O", 0.6794, 0.6483, 0.1571], ["Hf", 0.3133, 0.4766, 0.2148], ["Ga", 0.4465, 0.1019, 0.9703], ["O", 0.7274, 0.9728, 0.5364], ["O", 0.7611, 0.3168, 0.3257], ["O", 0.5527, 0.9338, 0.3252], ["O", 0.1403, 0.9224, 0.3831], ["O", 0.4532, 0.0069, 0.7091], ["O", 0.4932, 0.5992, 0.555], ["O", 0.2318, 0.7682, 0.9925], ["O", 0.2722, 0.516, 0.6314], ["O", 0.5683, 0.8355, 0.6046], ["Ga", 0.14, 0.0242, 0.6871], ["Ga", 0.7297, 0.9379, 0.3742], ["O", 0.435, 0.5454, 0.0736], ["O", 0.5856, 0.1608, 0.6296], ["Ga", 0.8871, 0.5974, 0.9757], ["O", 0.1908, 0.3362, 0.785], ["Ga", 0.7359, 0.803, 0.5793], ["O", 0.4631, 0.1129, 0.1293], ["Ga", 0.1987, 0.2089, 0.8881], ["Ga", 0.7293, 0.3564, 0.0232], ["Ga", 0.7265, 0.6794, 0.8069], ["Ga", 0.2662, 0.6513, 0.7218], ["O", 0.9716, 0.8375, 0.8121], ["O", 0.9689, 0.2265, 0.2249], ["O", 0.7254, 0.9314, 0.9815], ["O", 0.707, 0.7814, 0.415], ["O", 0.5911, 0.408, 0.9227], ["Ga", 0.4885, 0.5372, 0.9229], ["Hf", 0.6576, 0.5117, 0.5319], ["O", 0.7046, 0.5369, 0.3619], ["Ga", 0.3065, 0.1728, 0.1666], ["Ga", 0.2704, 0.1167, 0.4466], ["O", 0.7866, 0.8296, 0.1941]]}, "structure_after_r2scan": {"lattice_angstrom": [[11.508, 0.125, 0.073], [0.125, 11.61, 0.091], [0.073, 0.091, 11.475]], "sites_fractional": [["Ga", 0.7816, 0.0766, 0.0176], ["O", 0.1741, 0.0735, 0.1361], ["Ga", 0.8261, 0.1771, 0.2824], ["O", 0.5381, 0.2042, 0.3446], ["O", 0.1178, 0.1494, 0.4353], ["O", 0.9224, 0.0197, 0.0928], ["O", 0.0173, 0.6866, 0.0031], ["Ga", 0.5521, 0.0754, 0.2556], ["O", 0.9017, 0.9403, 0.3538], ["Ga", 0.0034, 0.023, 0.4472], ["O", 0.5663, 0.6512, 0.8394], ["Hf", 0.0332, 0.7715, 0.6457], ["O", 0.6832, 0.6507, 0.6467], ["O", 0.4379, 0.303, 0.7454], ["Ga", 0.3219, 0.4143, 0.746], ["O", 0.3907, 0.9521, 0.9352], ["O", 0.8962, 0.626, 0.31], ["O", 0.3228, 0.8581, 0.1924], ["O", 0.7394, 0.837, 0.7487], ["O", 0.0407, 0.1528, 0.7091], ["O", 0.7181, 0.0637, 0.2674], ["O", 0.7594, 0.2106, 0.0934], ["O", 0.6831, 0.4056, 0.6813], ["O", 0.1819, 0.9048, 0.7913], ["O", 0.8483, 0.0716, 0.8628], ["Ga", 0.6038, 0.3494, 0.3061], ["Ga", 0.4018, 0.6338, 0.4283], ["O", 0.0781, 0.8435, 0.1776], ["Ga", 0.2473, 0.8657, 0.4886], ["Ga", 0.1038, 0.7828, 0.8889], ["Ga", 0.8289, 0.9099, 0.8534], ["Hf", 0.8382, 0.4626, 0.2514], ["Ga", 0.1979, 0.9484, 0.2378], ["O", 0.1173, 0.6682, 0.7776], ["O", 0.3778, 0.7614, 0.7469], ["O", 0.2853, 0.5312, 0.389], ["Ga", 0.9255, 0.208, 0.8302], ["Ga", 0.5568, 0.5562, 0.1835], ["O", 0.5746, 0.1462, 0.8908], ["O", 0.3693, 0.2067, 0.5371], ["O", 0.3185, 0.1972, 0.99], ["Ga", 0.0305, 0.1365, 0.0994], ["Ga", 0.5918, 0.9924, 0.6273], ["O", 0.5736, 0.3756, 0.4757], ["Ga", 0.519, 0.7065, 0.6813], ["O", 0.4848, 0.6627, 0.2911], ["O", 0.9039, 0.1596, 0.4309], ["O", 0.8607, 0.4691, 0.0651], ["Ga", 0.1324, 0.7067, 0.1139], ["O", 0.8865, 0.7421, 0.5608], ["Ga", 0.9194, 0.607, 0.4694], ["O", 0.9775, 0.4147, 0.3373], ["O", 0.7809, 0.2945, 0.8737], ["O", 0.3686, 0.7921, 0.4199], ["Ga", 0.5258, 0.2323, 0.502], ["Ga", 0.3438, 0.915, 0.7846], ["Ga", 0.3727, 0.8337, 0.0412], ["Ga", 0.8354, 0.4516, 0.7104], ["Ga", 0.0193, 0.2708, 0.3881], ["Ga", 0.928, 0.897, 0.201], ["O", 0.3226, 0.0727, 0.3055], ["O", 0.0617, 0.6111, 0.5312], ["Ga", 0.7482, 0.6956, 0.2934], ["Ga", 0.3926, 0.1566, 0.6919], ["Ga", 0.0843, 0.3013, 0.6646], ["O", 0.7769, 0.7189, 0.9574], ["O", 0.5222, 0.8127, 0.0999], ["O", 0.2027, 0.7583, 0.593], ["O", 0.8375, 0.4982, 0.5526], ["O", 0.1878, 0.577, 0.1717], ["O", 0.2624, 0.0033, 0.569], ["O", 0.0302, 0.9429, 0.5918], ["O", 0.259, 0.1126, 0.7714], ["O", 0.6622, 0.4199, 0.1586], ["O", 0.3546, 0.5367, 0.8344], ["O", 0.0479, 0.2004, 0.9489], ["O", 0.2664, 0.3158, 0.2047], ["O", 0.114, 0.3569, 0.5204], ["O", 0.4762, 0.4422, 0.2757], ["Ga", 0.1742, 0.503, 0.5035], ["O", 0.9492, 0.3457, 0.7381], ["Hf", 0.6157, 0.285, 0.7981], ["Ga", 0.4596, 0.8213, 0.2759], ["Ga", 0.6837, 0.7965, 0.0693], ["O", 0.8456, 0.567, 0.8175], ["O", 0.6838, 0.6472, 0.1558], ["Hf", 0.3146, 0.4726, 0.2145], ["Ga", 0.45, 0.097, 0.9696], ["O", 0.7256, 0.972, 0.5359], ["O", 0.7631, 0.3182, 0.324], ["O", 0.554, 0.9348, 0.326], ["O", 0.1393, 0.9249, 0.3844], ["O", 0.4542, 0.0097, 0.7148], ["O", 0.4915, 0.6004, 0.5568], ["O", 0.2323, 0.768, 0.9934], ["O", 0.2706, 0.5167, 0.6314], ["O", 0.5637, 0.8385, 0.6048], ["Ga", 0.1373, 0.0243, 0.6858], ["Ga", 0.7302, 0.9376, 0.3734], ["O", 0.4349, 0.5476, 0.0754], ["O", 0.5883, 0.1609, 0.6325], ["Ga", 0.8892, 0.5994, 0.9737], ["O", 0.1899, 0.3349, 0.7834], ["Ga", 0.7312, 0.8034, 0.5797], ["O", 0.4645, 0.1093, 0.1287], ["Ga", 0.199, 0.2078, 0.8876], ["Ga", 0.7322, 0.3572, 0.0229], ["Ga", 0.7237, 0.6814, 0.8076], ["Ga", 0.266, 0.6524, 0.7202], ["O", 0.9679, 0.8368, 0.8112], ["O", 0.9736, 0.2176, 0.2217], ["O", 0.7231, 0.9348, 0.9832], ["O", 0.707, 0.7818, 0.4159], ["O", 0.5886, 0.406, 0.9223], ["Ga", 0.4872, 0.5366, 0.923], ["Hf", 0.6557, 0.5115, 0.5333], ["O", 0.7026, 0.5377, 0.3626], ["Ga", 0.307, 0.1688, 0.1655], ["Ga", 0.2718, 0.1171, 0.448], ["O", 0.7854, 0.8299, 0.1952]]}, "run_times": ["r²SCAN and HSE06 on the channel's crystal in our DFT code (8 atoms): 8 s on 16 vCPUs (Intel Xeon).", "melt, quench and vibrations of the glass with PET-MAD, 6 runs (120 atoms): 2,593 to 2,874 s each on 4 vCPUs (AMD EPYC).", "r²SCAN relaxation of the glass in our DFT code, 6 runs (120 atoms): 208 to 909 s each on 16 vCPUs (AMD EPYC, Intel Xeon).", "levels of the glass in our DFT code, once with HSE06 and twice with dielectric-dependent PBE0, 6 runs (120 atoms): 415 to 1,217 s each on 16 vCPUs (AMD EPYC, Intel Xeon).", "melt and quench of the insulator on the channel with PET-MAD, 10 runs (292 atoms): 1,308 to 3,295 s each on 16 vCPUs (AMD EPYC).", "r²SCAN relaxation of the stack in our DFT code, 10 runs (388 atoms): 197 to 800 s each on 16 vCPUs (AMD EPYC, Intel Xeon)."]}